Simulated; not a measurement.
{"formula": "GaF3", "space_group": "Fd-3m", "property": "relaxed structure and formation energy", "method": {"name": "r²SCAN", "program": "dft", "known_error": "On oxides and halides in our tests, it missed measured formation enthalpies by 0.07 eV per atom and volumes by 1% on average. Its competing phases and elements may have used any of our builds. Put on one zero, their energies agreed within 0.13 meV per atom in nine of ten, but about one magnetic run in fifty ended in another state."}, "notes": ["A learned potential took the relaxation's first steps, and DFT finished it. No distortion of lower symmetry was looked for, except any that an order of spins or orbitals brings, so the crystal may be unstable against one.", "The hull is built from a list of measured and predicted phases of these elements, in the same method. Most of those were relaxed by a learned potential and then loosely by DFT, which in a few left the potential's cell as it was.", "The formation energy is relative to α-Ga and F₂ molecules.", "The gap of a halide in r²SCAN is typically 25 to 35% too narrow, by our tests."], "values": {"formation_energy_eV_per_atom": -2.885, "energy_above_hull_meV_per_atom": 17, "cohesive_energy_eV_per_atom": 4.25, "band_gap_eV": 6.45, "gap_is_direct": false, "least_direct_gap_eV": 6.62, "density_g_per_cm3": 3.31, "volume_Å3_per_atom": 15.89, "magnetic_order": "none", "dimensions_of_bonding": 3, "is_polar": false, "nearest_neighbours_Å": {"Ga–F": 1.89}, "neighbours": {"Ga": "6 F at 1.89 Å [GaF₆ octahedron]", "F": "2 Ga at 1.89 Å (140° apart)"}, "shortest_distances_of_other_pairs_Å": {"Ga–Ga": 3.56}, "lowest_mixture_of_other_formulas": [{"formula": "GaF2", "space_group": "C2/c", "share_of_atoms": 0.75, "formation_energy_eV_per_atom": -2.484, "structure_is_from": "Alexandria"}, {"formula": "F2", "space_group": "C2/c", "share_of_atoms": 0.25, "formation_energy_eV_per_atom": -0.048, "structure_is_from": "the Materials Project"}], "energy_above_that_mixture_meV_per_atom": -1010}, "measured": ["Measured on GaF3 (rhombohedral, R-3c): band gap 9.6 eV.", "Measured on GaF3 (R-3c): band gap 9.8 eV.", "Measured on GaF3 (R-3c): cohesive energy 4.35 eV per atom (heats of formation).", "Measured on GaF3 (R-3c): density 4.47 g/cm³ (298 K).", "Measured on GaF3 (R-3c): density 4.475 g/cm³.", "Measured on GaF3 (trigonal, R-3c): density 4.47 g/cm³ (heated in F2 at 630 C).", "Measured on GaF3 (hexagonal, R-3c): formation enthalpy -1163 kJ/mol.", "Measured on GaF3 (hexagonal, R-3c): formation enthalpy -1163 kJ/mol, or -3.0134 eV/atom.", "Measured on GaF3 (R-3c): formation enthalpy -1175 kJ/mol.", "Measured on GaF3 (R-3c): volume 11.77 Å³/atom (293 K, diffraction)."], "structure": {"origin_choice": 2, "cell": {"a": 10.056}, "sites": [["Ga", "16c", 0, 0, 0], ["F", "48f", 0.3135, 0.125, 0.125]], "relaxed_in": "r²SCAN", "before_relaxation": {"source": "a calculated one from the Open Quantum Materials Database", "space_group": "Fd-3m", "origin_choice": 2, "cell": {"a": 9.887}, "sites": [["Ga", "16c", 0, 0, 0], ["F", "48f", 0.321, 0.125, 0.125]]}}, "notes_on_the_results": {"notes": ["Through its 6 F, Ga shares corners with 6 Ga (Ga–F–Ga 140°).", "The crystal lies 17 meV per atom above another structure of this formula, a measured one (COD 8100893) in space group R-3c. That structure has a formation energy of −2.903 eV per atom and 11.5 Å³ per atom, and is listed with 8 atoms in its primitive cell. On its own mesh of k-points, that structure's gap is 6.2 eV in r²SCAN.", "No moments survive from a start with parallel spins.", "The band gap is indirect, from a point near k = (0.66, 0.66, 0) to Γ. The least direct gap lies at Γ. Here k is in the reciprocal axes of the conventional cell."]}, "run_times": {"relaxation_and_ground_state": ["The learned potential PET-MAD, first guess at the structure, which DFT may not use (16 atoms): 13 s on 4 vCPUs (Intel Xeon).", "r²SCAN single point, 2 runs (16 atoms): 7 s (6×6×6 k-mesh) and 10 s (4×4×4 k-mesh, spin-polarised) on 4 vCPUs (AMD EPYC).", "r²SCAN relaxation (16 atoms, 4×4×4 k-mesh, 5 steps): 12 s on 4 vCPUs (AMD EPYC).", "r²SCAN single point with band energies, 2 runs (16 atoms, 4×4×4 k-mesh): 6 s (bands at 9 k-points) and 10 s (bands at 21 k-points) on 4 vCPUs (AMD EPYC).", "Together these used 3.9 vCPU-minutes."]}}